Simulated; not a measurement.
{"formula": "La4Pd10In21", "space_group": "C2/m", "property": "surface energy and work function", "of": {"face": "(0 0 1)", "terminations": ["In, with In at 0.11 Å and Pd at 0.24 Å beneath it as cut", "2 In, with La at 0.54 Å beneath it as cut"]}, "method": {"name": "r²SCAN on a slab", "program": "dft", "known_error": "In our r²SCAN tests, work functions were 0.2 eV too low on average and up to 0.7 (37 faces of 16 crystals), and five elements' mean surface energies within 21% of measurement; compounds' are untested."}, "notes": ["The surface stress is rough: in our test on one face of a metal, it went from 0.8 to 1.9 N/m with the mesh and the thickness.", "The cut breaks 16.9 La–In (3.22 to 3.90 Å), 11.2 In–In (3.26 to 3.38 Å), 9.4 Pd–In (2.76 to 2.87 Å) and 3.7 La–Pd (3.34 Å) bonds per nm², for the two new faces together.", "The slab's two sides differ, so its energy and stress are their means, and any pair of numbers is in the order of the terminations.", "The slab is bare and stoichiometric. A learned potential (PET-OMat) chose its cut and starting positions, from which r²SCAN relaxed it, with its middle held. A reconstruction may have been missed, and no other thickness was tried."], "values": {"mean_surface_energy_J_per_m2": 1.05, "work_function_eV": [3.49, 3.76], "mean_tensile_surface_stress_averaged_over_directions_N_per_m": 1.7, "outer_atoms_move_out_from_slab_middle_A": [{"In": -0.12}, {"In": 0.01}]}, "structure": {"cell": {"a": 23.424, "b": 4.557, "c": 17.355, "beta": 124.7}, "sites": [["La", "4i", 0.2708, 0, 0.6748], ["La", "4i", 0.3784, 0, 0.1676], ["Pd", "4i", 0.005, 0, 0.6867], ["Pd", "4i", 0.154, 0, 0.3884], ["Pd", "4i", 0.2502, 0, 0.8847], ["Pd", "4i", 0.366, 0, 0.3961], ["Pd", "4i", 0.4755, 0, 0.8899], ["In", "2a", 0, 0, 0], ["In", "4i", 0.0416, 0, 0.8685], ["In", "4i", 0.1013, 0, 0.4965], ["In", "4i", 0.1146, 0, 0.204], ["In", "4i", 0.1288, 0, 0.6957], ["In", "4i", 0.2018, 0, 0.0015], ["In", "4i", 0.2502, 0, 0.2066], ["In", "4i", 0.3, 0, 0.4971], ["In", "4i", 0.3843, 0, 0.9482], ["In", "4i", 0.4355, 0, 0.7037], ["In", "4i", 0.4917, 0, 0.408]], "relaxed_in": "r²SCAN", "starting_structure": "a measured one from the Crystallography Open Database", "slab": {"atoms": 35, "thickness_A": 14.3, "surface_cell": {"a": 4.56, "b": 11.93, "gamma": 101.0}}}, "ground_state": {"method": "r²SCAN", "program": "dft", "energy_above_hull_meV_per_atom": 0, "magnetic_order": "none"}, "notes_on_the_results": {"notes": ["Another cut of this face gives 1.01 J/m²."]}, "run_times": {"this_property": ["The learned potential PET-OMat, first guess at the structure, which DFT may not use (35 atoms): 11 s on 4 vCPUs (Intel Xeon).", "The learned potential PET-OMat, screening and relaxations of candidate slabs, 4 runs: from 77 s (at most 112 atoms, 1 face) to 6.0 min (at most 112 atoms, 12 faces) on 16 vCPUs, summing to 11 min.", "r²SCAN relaxation in a fixed cell, 4 runs (cell with vacuum): from 56 s (35 atoms, 24 k-points, 5 steps) to 4.5 min (70 atoms, 16 k-points, 9 steps) on 16 vCPUs (AMD EPYC), summing to 12 min.", "r²SCAN single point, 8 runs: from 48 s (35 atoms, 48 k-points, cell with vacuum) to 5.0 min (35 atoms, 288 k-points) on 16 vCPUs (AMD EPYC), summing to 20 min.", "Together these used 11 vCPU-hours.", "These runs were for 4 cuts of its faces together."]}}